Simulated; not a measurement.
{"formula": "TiTaSe4", "space_group": "P2/m", "property": "plasma frequency and Fermi velocity", "method": {"name": "r²SCAN+rVV10", "program": "The DFT code and BoltzTraP2 26.3.1", "known_error": "In our tests on 28 metals, its plasma frequencies missed the measured ones by 13% in the median and were mostly too high, most of all in the magnets Fe and FeSn, at 1.7 and 2.6 times the measured."}, "notes": ["BoltzTraP2 interpolated the bands from 420 irreducible k-points. The sums over the Fermi surface are at 300 K, without spin–orbit coupling. The plasma frequency is Drude's, unscreened. All electrons are taken to have one mean free path λ, which isn't calculated. Correlations that make electrons heavier are left out."], "structure": {"cell": {"a": 6.097, "b": 3.512, "c": 6.664, "beta": 107.49}, "sites": [["Ti", "1a", 0, 0, 0], ["Ta", "1e", 0.5, 0.5, 0], ["Se", "2m", 0.248, 0, 0.7494], ["Se", "2n", 0.2458, 0.5, 0.2462]], "relaxed_in": "r²SCAN+rVV10", "starting_structure": "a calculated one from the Alexandria database"}, "values": {"plasma_frequency_eV": 3.45, "rms_fermi_velocity_1e5_m_per_s": 5.32, "resistivity_times_mean_free_path_1e-16_ohm_m2": 22.5, "lowest_plasma_frequency_eV": 1.09, "highest_plasma_frequency_eV": 4.37, "resistivity_times_mean_free_path_along_best_axis_1e-16_ohm_m2": 14.3, "resistivity_times_mean_free_path_along_worst_axis_1e-16_ohm_m2": 205}, "ground_state": {"method": "r²SCAN+rVV10", "program": "dft", "energy_above_hull_meV_per_atom": 10, "magnetic_order": "none"}, "notes_on_the_results": {"notes": ["The plasma frequency is 4.37 eV along b, 3.92 along a and 1.09 normal to the ab plane, with a root mean square of 3.45. On their own k-mesh, these sums have 0.37 states per eV and atom at the Fermi level.", "The resistivity times λ is 14.3 × 10⁻¹⁶ Ω m² along b, 17.0 along a and 205 normal to the ab plane, with a harmonic mean of 22.5.", "The remaining notes are on the crystal's structure and ground state.", "Another structure of this formula, one from the Materials Project in space group P2/m too but with its atoms arranged differently, lies 8 meV per atom below the crystal."]}, "run_times": {"this_property": ["r²SCAN+rVV10 single point with band energies, 3 runs (6 atoms, 336 k-points): from 7 s (bands at 156 k-points) to 13 s (bands at 420 k-points) on 16 vCPUs (AMD EPYC), summing to 30 s.", "BoltzTraP2, band interpolation and Boltzmann transport, 2 runs (6 atoms, 6 bands): 4 s (156 irreducible k-points) and 4 s (420 irreducible k-points) on 4 vCPUs (AMD EPYC).", "Together these used 8.5 vCPU-minutes."]}}